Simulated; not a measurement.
{"series": "Ions by the loss of OMe from BHₙ(OMe), in the gas", "what_changes": "the number of H ligands, n", "about": "These values are gathered from the members' own records, and the series may have further members that aren't given here. A pair of members is compared in the methods that have both. The methods disagree on it if two put it in opposite orders, each by more than any stated margin, and it's otherwise too close to tell if one is within that margin. Signs are counted likewise. A percentage is null where the mean size is within the margin. Agreement between methods doesn't show that they're right.", "quantities": [{"quantity": "the threshold at 0 K of dissociative attachment, with the electron on what is lost, in eV", "methods_and_checks": ["A threshold is the least energy that an electron has to bring for the parts at rest, with no barrier or resonance calculated, and a negative one means that the step gives out energy. Single points in PySCF, in a triple-zeta basis with diffuse functions (quadruple zeta for CCSD(T)), on ωB97X-D3(BJ) structures, with a shared spin–orbit shift and, unless the value is vertical, zero-point energy. A member may never have been made. Each ion has the lowest form that any start reached. Other isomers weren't searched for, and may lie lower. Thresholds of attachment aren't checked against measurements."], "members": [{"member": "e⁻ + B(OMe) → B + OCH3⁻", "ωB97M-V": 4.85, "PBE0-D3(BJ)": 4.73, "r²SCAN-D4": 4.66, "B2GP-PLYP-D3(BJ)": 4.72, "CCSD(T)": 4.67}, {"member": "e⁻ + BH(OMe) → BH + OCH3⁻", "ωB97M-V": 3.53, "PBE0-D3(BJ)": 3.89, "r²SCAN-D4": 3.99, "B2GP-PLYP-D3(BJ)": 3.7, "CCSD(T)": 3.45}, {"member": "e⁻ + BH2(OMe) → BH2 + OCH3⁻", "ωB97M-V": 4.55, "PBE0-D3(BJ)": 4.42, "r²SCAN-D4": 4.29, "B2GP-PLYP-D3(BJ)": 4.46, "CCSD(T)": 4.49}], "agreement": {"margin": 0.05, "all methods": {"on_each_member's_sign": {"agree": 3, "disagree": 0}, "on_each_pair's_order": {"agree": 3, "disagree": 0}}, "PBE0-D3(BJ) against ωB97M-V": {"on_each_member's_sign": {"agree": 3, "disagree": 0}, "on_each_pair's_order": {"agree": 3, "disagree": 0}, "mean_difference": 0.0367, "mean_absolute_difference_as_percent_of_the_mean_size": 4.7, "mean_absolute_difference_in_changes_between_members_as_percent_of_their_mean_size": 37.1}, "r²SCAN-D4 against ωB97M-V": {"on_each_member's_sign": {"agree": 3, "disagree": 0}, "on_each_pair's_order": {"agree": 3, "disagree": 0}, "mean_difference": 0.00333, "mean_absolute_difference_as_percent_of_the_mean_size": 7.0, "mean_absolute_difference_in_changes_between_members_as_percent_of_their_mean_size": 54.5}, "B2GP-PLYP-D3(BJ) against ωB97M-V": {"on_each_member's_sign": {"agree": 3, "disagree": 0}, "on_each_pair's_order": {"agree": 3, "disagree": 0}, "mean_difference": -0.0167, "mean_absolute_difference_as_percent_of_the_mean_size": 3.0, "mean_absolute_difference_in_changes_between_members_as_percent_of_their_mean_size": 22.7}, "CCSD(T) against ωB97M-V": {"on_each_member's_sign": {"agree": 3, "disagree": 0}, "on_each_pair's_order": {"agree": 3, "disagree": 0}, "mean_difference": -0.107, "mean_absolute_difference_as_percent_of_the_mean_size": 2.5, "mean_absolute_difference_in_changes_between_members_as_percent_of_their_mean_size": 9.1}}}, {"quantity": "the threshold at 0 K of dissociative ionisation, in eV", "methods_and_checks": ["A threshold is the least energy that an electron has to bring for the parts at rest, with no barrier or resonance calculated, and a negative one means that the step gives out energy. Single points in PySCF, in a triple-zeta basis with diffuse functions (quadruple zeta for CCSD(T)), on ωB97X-D3(BJ) structures, with a shared spin–orbit shift and, unless the value is vertical, zero-point energy. A member may never have been made. Each ion has the lowest form that any start reached. Other isomers weren't searched for, and may lie lower. The check that follows covers only the members that are marked as within it. On 16 measured thresholds of dissociative ionisation (of halomethanes, three hydrides and three carbonyls), ωB97M-V is off by a mean of 0.25 eV (2.1%), which passes the limit of 3% that was set beforehand, as do its trends."], "members": [{"member": "e⁻ + B(OMe) → B⁺ + OCH3 + 2 e⁻", "ωB97M-V": 14.56, "PBE0-D3(BJ)": 14.75, "r²SCAN-D4": 14.81, "B2GP-PLYP-D3(BJ)": 14.68, "CCSD(T)": 14.44}, {"member": "e⁻ + BH(OMe) → BH⁺ + OCH3 + 2 e⁻", "ωB97M-V": 14.74, "PBE0-D3(BJ)": 14.79, "r²SCAN-D4": 14.74, "B2GP-PLYP-D3(BJ)": 14.72, "CCSD(T)": 14.77}, {"member": "e⁻ + BH2(OMe) → BH2⁺ + OCH3 + 2 e⁻", "ωB97M-V": 14.17, "PBE0-D3(BJ)": 14.22, "r²SCAN-D4": 14.22, "B2GP-PLYP-D3(BJ)": 14.16, "CCSD(T)": 14.24}], "agreement": {"margin": 0.05, "all methods": {"on_each_member's_sign": {"agree": 3, "disagree": 0}, "on_each_pair's_order": {"agree": 2, "disagree": 1}}, "PBE0-D3(BJ) against ωB97M-V": {"on_each_member's_sign": {"agree": 3, "disagree": 0}, "on_each_pair's_order": {"agree": 2, "disagree": 0, "too_close_to_tell": 1}, "mean_difference": 0.0967, "mean_absolute_difference_as_percent_of_the_mean_size": 0.7, "mean_absolute_difference_in_changes_between_members_as_percent_of_their_mean_size": 24.6}, "r²SCAN-D4 against ωB97M-V": {"on_each_member's_sign": {"agree": 3, "disagree": 0}, "on_each_pair's_order": {"agree": 2, "disagree": 1}, "mean_difference": 0.1, "mean_absolute_difference_as_percent_of_the_mean_size": 0.7, "mean_absolute_difference_in_changes_between_members_as_percent_of_their_mean_size": 43.9}, "B2GP-PLYP-D3(BJ) against ωB97M-V": {"on_each_member's_sign": {"agree": 3, "disagree": 0}, "on_each_pair's_order": {"agree": 2, "disagree": 0, "too_close_to_tell": 1}, "mean_difference": 0.03, "mean_absolute_difference_as_percent_of_the_mean_size": 0.3, "mean_absolute_difference_in_changes_between_members_as_percent_of_their_mean_size": 24.6}, "CCSD(T) against ωB97M-V": {"on_each_member's_sign": {"agree": 3, "disagree": 0}, "on_each_pair's_order": {"agree": 3, "disagree": 0}, "mean_difference": -0.00667, "mean_absolute_difference_as_percent_of_the_mean_size": 0.5, "mean_absolute_difference_in_changes_between_members_as_percent_of_their_mean_size": 33.3}}}, {"quantity": "the threshold at 0 K of dissociative attachment, with the electron on what remains, in eV", "methods_and_checks": ["A threshold is the least energy that an electron has to bring for the parts at rest, with no barrier or resonance calculated, and a negative one means that the step gives out energy. Single points in PySCF, in a triple-zeta basis with diffuse functions (quadruple zeta for CCSD(T)), on ωB97X-D3(BJ) structures, with a shared spin–orbit shift and, unless the value is vertical, zero-point energy. A member may never have been made. Each ion has the lowest form that any start reached. Other isomers weren't searched for, and may lie lower. Thresholds of attachment aren't checked against measurements."], "members": [{"member": "e⁻ + B(OMe) → B⁻ + OCH3", "ωB97M-V": 5.99, "PBE0-D3(BJ)": 5.64, "r²SCAN-D4": 5.47, "B2GP-PLYP-D3(BJ)": 6.0, "CCSD(T)": 5.95}, {"member": "e⁻ + BH(OMe) → BH⁻ + OCH3", "ωB97M-V": 4.86, "PBE0-D3(BJ)": 4.88, "r²SCAN-D4": 4.85, "B2GP-PLYP-D3(BJ)": 5.06, "CCSD(T)": 4.89}, {"member": "e⁻ + BH2(OMe) → BH2⁻ + OCH3", "note": "The singlet of BH2⁻ lies too close to its triplet to be sure of its spin.", "ωB97M-V": 5.74, "PBE0-D3(BJ)": 5.39, "r²SCAN-D4": 5.19, "B2GP-PLYP-D3(BJ)": 5.81, "CCSD(T)": 5.77}], "agreement": {"margin": 0.05, "all methods": {"on_each_member's_sign": {"agree": 3, "disagree": 0}, "on_each_pair's_order": {"agree": 3, "disagree": 0}}, "PBE0-D3(BJ) against ωB97M-V": {"on_each_member's_sign": {"agree": 3, "disagree": 0}, "on_each_pair's_order": {"agree": 3, "disagree": 0}, "mean_difference": -0.227, "mean_absolute_difference_as_percent_of_the_mean_size": 4.3, "mean_absolute_difference_in_changes_between_members_as_percent_of_their_mean_size": 32.7}, "r²SCAN-D4 against ωB97M-V": {"on_each_member's_sign": {"agree": 3, "disagree": 0}, "on_each_pair's_order": {"agree": 3, "disagree": 0}, "mean_difference": -0.36, "mean_absolute_difference_as_percent_of_the_mean_size": 6.5, "mean_absolute_difference_in_changes_between_members_as_percent_of_their_mean_size": 47.8}, "B2GP-PLYP-D3(BJ) against ωB97M-V": {"on_each_member's_sign": {"agree": 3, "disagree": 0}, "on_each_pair's_order": {"agree": 3, "disagree": 0}, "mean_difference": 0.0933, "mean_absolute_difference_as_percent_of_the_mean_size": 1.7, "mean_absolute_difference_in_changes_between_members_as_percent_of_their_mean_size": 16.8}, "CCSD(T) against ωB97M-V": {"on_each_member's_sign": {"agree": 3, "disagree": 0}, "on_each_pair's_order": {"agree": 3, "disagree": 0}, "mean_difference": 0.00667, "mean_absolute_difference_as_percent_of_the_mean_size": 0.6, "mean_absolute_difference_in_changes_between_members_as_percent_of_their_mean_size": 6.2}}}]}